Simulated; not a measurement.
{"formula": "Pd6CuIn", "space_group": "P4/mmm", "property": "electric field gradients and quadrupole couplings", "method": {"name": "r²SCAN", "program": "our DFT code", "known_error": "In our tests on 74 crystals, 83 quadrupole couplings of various elements lay typically 10% from the measured ones, and within 25% four times in five, though small ones can be far off."}, "notes": ["The gradients are for atoms at rest. Vzz is the tensor's principal value of largest size. A coupling is the size of eQVzz/h, for the isotope's tabulated quadrupole moment Q (Stone, IAEA, INDC(NDS)-0833, 2021). A site's number counts its element's sites in the structure's order.", "Spin–orbit coupling is left out, which can move the gradients at and beside In. In our tests it moved some heavy elements' by next to nothing, and Bi's in Bi₂Se₃ by over half."], "caution": "Some of these results are doubtful; see the notes after them.", "structure": {"cell": {"a": 3.943, "c": 7.747}, "sites": [["Pd", "1a", 0, 0, 0], ["Pd", "1b", 0, 0, 0.5], ["Pd", "4i", 0, 0.5, 0.2401], ["Cu", "1c", 0.5, 0.5, 0], ["In", "1d", 0.5, 0.5, 0.5]], "relaxed_in": "r²SCAN", "starting_structure": "a calculated one from the Alexandria database"}, "values": {"sites": {"Pd1": {"Vzz_1e21_V_per_m2": 1.07, "asymmetry": 0.0, "isotope": "105Pd", "quadrupole_coupling_size_MHz": 17.0, "highest_NQR_line_MHz": 5.11}, "Pd2": {"Vzz_1e21_V_per_m2": -3.94, "asymmetry": 0.0, "isotope": "105Pd", "quadrupole_coupling_size_MHz": 63.0, "highest_NQR_line_MHz": 18.9}, "Pd3": {"Vzz_1e21_V_per_m2": -1.62, "asymmetry": 0.62, "isotope": "105Pd", "quadrupole_coupling_size_MHz": 25.8, "highest_NQR_line_MHz": 7.27}, "Cu": {"Vzz_1e21_V_per_m2": -0.3, "asymmetry": 0.0, "Vzz_axis": "along c", "isotope": "63Cu", "quadrupole_coupling_size_MHz": 1.57, "highest_NQR_line_MHz": 0.787}, "In": {"Vzz_1e21_V_per_m2": -0.85, "asymmetry": 0.0, "isotope": "115In", "quadrupole_coupling_size_MHz": 15.9, "highest_NQR_line_MHz": 2.65}}}, "ground_state": {"method": "r²SCAN", "program": "our DFT code", "energy_above_hull_meV_per_atom": 33, "magnetic_order": "none"}, "notes_on_the_results": {"notes": ["By Löwdin's projections, Cu's d orbitals hold 9.75 electrons, and dxy + dx²−y² − (dxz + dyz)/2 − dz² is −0.01, with z along the axis of Vzz. These counts move charge from anions to cations, so they compare only between sites with like neighbours, and to about 0.03 electron. A positive imbalance makes Vzz more positive, but uneven p orbitals, which aren't counted, often outweigh it.", "The gradient at Pd1, Pd2 and Pd3 is what is left of large parts that cancel. In our repeats of gradients over 0.3 × 10²¹ V/m² that passed our other checks, our DFT code's and VASP's sizes differed by over a quarter at 3 of 36 sites of Pd and 12 of 55 of Pt.", "At Pd1, Pd2, Pd3 and In, a coarser mesh of k-points may change the gradient by up to a quarter, or by 0.04 × 10²¹ V/m² where it is small."]}, "run_times": {"this_property": ["Our DFT code, r²SCAN single point with electric field gradients (8 atoms, 3,150 k-points): 20 s on 16 vCPUs (AMD EPYC).", "Our DFT code, r²SCAN single point with electric field gradients (8 atoms, 1,536 k-points): 41 s on 4 vCPUs (AMD EPYC).", "Our DFT code, r²SCAN single point (8 atoms, 810 k-points): 28 s on 4 vCPUs (AMD EPYC).", "Together these used 9.9 vCPU-minutes."]}}